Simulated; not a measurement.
{"formula": "(NH4)2PuCl6", "space_group": "Fm-3m", "property": "refractive index and optical absorption", "method": {"name": "r²SCAN+rVV10 by independent particles, moved to HSE06's gap, without excitons, local fields, phonons or spin–orbit coupling", "program": "dft", "known_error": "We have no test on magnets, and in our tests on 54 other crystals with direct gaps over 1.2 eV, it missed the refractive index measured below the gap by 3% on average."}, "notes": ["Spin–orbit coupling, which is left out, splits a partly filled f shell, and may change the gap and this spectrum markedly.", "The onsets share the error of HSE06's gap. We have no test on such magnets, and in our tests on four magnetic dioxides of actinides HSE06 missed the measured gap by 0.3 eV on average.", "The remaining notes are on the crystal's structure and ground state.", "A partly filled 5f shell has several states in r²SCAN, and a calculation can end in one that is up to 0.1 eV per atom above the lowest, with another gap and another ranking of the magnetic orders.", "r²SCAN puts the filled 5f levels of plutonium too high and the empty ones too low, so the real gap may be much wider than r²SCAN's, as it was by 1.5 to 2 eV in our tests of three dioxides.", "r²SCAN+rVV10 can choose the wrong magnetic order, or give one to a crystal that really has none."], "caution": "Some of these results are doubtful; see the notes after them.", "values": {"refractive_index_at_long_wavelengths": 1.73, "electronic_permittivity": 3.01, "refractive_index_at_589_nm": 1.77, "abbe_number": 31, "onset_of_direct_absorption_at_1_per_μm_eV": 3.4, "onset_above_band_gap_eV": 0.35, "onset_of_direct_absorption_at_10_per_μm_eV": 4.9, "direct_absorption_at_589_nm_per_μm": 0, "efficiency_of_an_ideal_solar_cell_0.5_μm_thick_by_direct_absorption_percent": 1.2}, "structure": {"cell": {"a": 10.142}, "sites": [["N", "8c", 0.25, 0.25, 0.25], ["H", "32f", 0.3084, 0.3084, 0.3084], ["Pu", "4a", 0, 0, 0], ["Cl", "24e", 0.2544, 0, 0]], "relaxed_in": "r²SCAN+rVV10", "starting_structure": "a calculated one, made by putting other elements into a structure from the Materials Project or the Crystallography Open Database and relaxing it with the learned potential PET-OMat"}, "ground_state": {"method": "r²SCAN+rVV10", "program": "dft", "energy_above_hull_meV_per_atom": 1, "magnetic_order": "antiferromagnetic"}, "notes_on_the_results": {"notes": ["Every transition is moved up by 2.26 eV, which makes the least direct gap 3.12 eV, as in HSE06. The band gap in HSE06 is 3.05 eV, and without phonons nothing is absorbed between the two.", "The transition across r²SCAN+rVV10's least direct gap is forbidden or nearly so: its Kane energy 2|p|²/m is under 0.01 eV. No transition at that point up to 3.0 eV higher has a mean Kane energy of 1 eV.", "Some polarisation reaches 1 per μm at 3.38 eV, but from 3.98 to 4.32 eV none does, and only at 4.48 eV do they all. In between, the strongest absorption falls back to 0.00 per μm, at 4.08 eV.", "Up to 10 eV, the mean ε₂, smoothed by 0.1 eV, has peaks of 0.29 at 3.8 eV, 1.6 at 6.5 eV and 2.2 at 7.1 eV.", "Sunlight (AM1.5G) offers 1.6 mA/cm² above the band gap of 3.05 eV, of which a film 500 nm thick on a mirror, with no reflection at its front, absorbs 0.5 by direct transitions. With only the radiative loss of a perfect absorber with that gap, a film's efficiency would be 1.2%. That is as uncertain as the absorption near the edge.", "The shift exceeds the gap that it corrects, so the strength of the absorption near the edge is uncertain. Where that absorption is strong, the index is uncertain too, even at long wavelengths. In a magnet one shift for all transitions is crude, and those within an ion's own shell, which colour many such crystals, are missing. Its magnetic order, with its orbitals, has less symmetry than the given structure, and so adds to any difference between polarisations. Domains, or warmth, would average that part out. With Pu, spin–orbit coupling could lower the edge by anything from almost nothing to about 1.2 eV, and no value from this spectrum is corrected for that. If p, d or f levels of Pu form a band edge, spin–orbit coupling mixes them, which can brighten a weak or forbidden transition, though not one that parity forbids, and can shrink the spread between polarisations. r²SCAN+rVV10 misplaces the f levels of Pu, so the transitions from or to them are unreliable.", "The order of its spins splits polarisations that the given structure makes alike, so the spread of the onsets is unsure, and the birefringence may owe something to that order.", "A weaker band lies below the main absorption, and the onset at 1 per μm may be either's.", "The remaining notes are on the crystal's structure and ground state.", "The ground state's moments on plutonium are the spins alone, without the orbital moments that spin–orbit coupling brings. The real moments on plutonium, and their order, may be quite different, or they may vanish.", "In its magnetic order, a distortion strains the crystal by up to 0.7% and shifts atoms by up to 0.01 Å, which is averaged out in the structure that is given."]}, "run_times": {"this_property": ["HSE06 single point with band energies (34 atoms, 16 k-points, bands at 3 k-points, spin-polarised): 4.5 min on 16 vCPUs (Intel Xeon).", "HSE06 single point with band energies (34 atoms, 16 k-points, bands at 3 k-points, spin-polarised): 7.7 min on 32 vCPUs (AMD EPYC).", "PBEsol+U single point, 2 runs (34 atoms, 4 k-points, spin-polarised): 12 to 14 s each on 4 vCPUs (Intel Xeon).", "PBEsol+U search for the lowest filling of the orbitals (34 atoms, 4 k-points, spin-polarised, light settings): 38 s on 4 vCPUs (Intel Xeon).", "r²SCAN+rVV10 single point with independent-particle optics, 2 runs (34 atoms, 108 k-points, spin-polarised): 46 s (1 k-point for the optics, 69 empty bands) and 27 min (132 empty bands, k·p interpolation between the k-points) on 16 vCPUs (Intel Xeon).", "Together these used 13 vCPU-hours."]}}